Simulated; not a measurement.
{"formula": "Mn2Zn", "space_group": "I4/mmm", "property": "plasma frequency and Fermi velocity", "method": {"name": "r²SCAN", "program": "The DFT code and BoltzTraP2 26.3.1", "known_error": "In our tests on 28 metals, its plasma frequencies missed the measured ones by 13% in the median and were mostly too high, most of all in the magnets Fe and FeSn, at 1.7 and 2.6 times the measured."}, "notes": ["BoltzTraP2 interpolated the bands from 528 irreducible k-points. The sums over the Fermi surface are at 300 K, without spin–orbit coupling. The plasma frequency is Drude's, unscreened. All electrons are taken to have one mean free path λ, which isn't calculated. Correlations that make electrons heavier are left out.", "These are the figures of the magnetic order that is given, and can change much with that order.", "The remaining notes are on the crystal's structure and ground state.", "r²SCAN can give a metal moments that are too large, or that the real one lacks, and can choose the wrong order.", "r²SCAN's large moments on Mn made several metals' volumes over 5% too large in our tests."], "values": {"plasma_frequency_eV": 4.04, "rms_fermi_velocity_1e5_m_per_s": 3.76, "resistivity_times_mean_free_path_1e-16_ohm_m2": 12.4, "lowest_plasma_frequency_eV": 2.55, "highest_plasma_frequency_eV": 4.61, "resistivity_times_mean_free_path_along_best_axis_1e-16_ohm_m2": 10.2, "resistivity_times_mean_free_path_along_worst_axis_1e-16_ohm_m2": 21.6}, "structure": {"cell": {"a": 3.108, "c": 8.862}, "sites": [["Mn", "4e", 0, 0, 0.3323], ["Zn", "2a", 0, 0, 0]], "relaxed_in": "r²SCAN", "starting_structure": "a calculated one from the Alexandria database"}, "ground_state": {"method": "r²SCAN", "program": "dft", "energy_above_hull_meV_per_atom": 0, "magnetic_order": "antiferromagnetic"}, "notes_on_the_results": {"notes": ["The plasma frequency is 4.61 eV in the ab plane and 2.55 along c, with a root mean square of 4.04. On their own k-mesh, these sums have 0.63 states per eV and atom at the Fermi level.", "The resistivity times λ is 10.2 × 10⁻¹⁶ Ω m² in the ab plane and 21.6 along c, with a harmonic mean of 12.4."]}, "run_times": {"this_property": ["r²SCAN single point with band energies (6 atoms, 968 k-points, bands at 98 k-points, spin-polarised): 28 s on 4 vCPUs (Intel Xeon).", "r²SCAN single point with band energies, 4 runs (6 atoms, 968 k-points, spin-polarised): from 9 s (bands at 320 k-points) to 16 s (bands at 528 k-points) on 16 vCPUs, summing to 49 s.", "BoltzTraP2, band interpolation and Boltzmann transport, 3 runs (6 atoms, 8 bands): from 6 s (98 irreducible k-points) to 10 s (528 irreducible k-points) on 4 vCPUs (Intel Xeon), summing to 25 s.", "Together these used 17 vCPU-minutes."]}}